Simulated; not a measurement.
{"formula": "MnBr2", "space_group": "P-3m1", "property": "relaxed structure and ground state", "method": {"name": "r²SCAN+D4", "program": "dft", "in_general": "The crystal is relaxed with density functional theory in a plane-wave PAW code, using r²SCAN+D4, with spin. That is r²SCAN, a meta-GGA functional, with the D4 correction for dispersion forces. DFT starts from a learned potential's guess (PET-MAD or PET-OMat) where that lies near the starting structure, and from the starting structure too where the guess goes far. A few collinear magnetic orders are tried wherever a moment survives, and the relaxation keeps the starting symmetry unless such an order lowers it. All this is at 0 K, for perfectly ordered crystals, without zero-point energy, spin–orbit coupling or a Hubbard U. D4 adds an attraction between pairs of atoms, whose strength goes by their elements, their numbers of neighbours and their estimated charges, and a term for triples. For many elements the pairs' strength can change abruptly with the number of neighbours, which put steps of up to 40 meV per atom in the energies of their measured crystals as we scaled the cells. Such steps turned up with Be, Na, Mg, K, Ca, Cr, Mn, Fe, Co, Ni, Rb, Sr, Tc, Ru, Pd, In, Sn, Cs, Ba, Eu, Re, Os, Tl and Pb, though seldom with some of them. Smaller ones, of up to about 7 meV per atom, also turned up with some of the other elements, most often Mo and W."}, "notes": ["The dispersion term of r²SCAN+D4 can change abruptly with an atom's number of neighbours. As we scaled measured crystals' cells, this put steps of up to 36 meV per atom in the energies of some with Mn. We didn't check this crystal or its elements' references for such a step. One could make its cell and energy wrong."], "caution": "Some of these results are doubtful; see the notes after them.", "values": {"volume_Å3_per_atom": 26.9, "density_g_per_cm3": 4.42, "formation_energy_eV_per_atom": -1.245, "band_gap_eV": 3.08, "least_direct_gap_eV": 3.11, "magnetic_order": "antiferromagnetic", "net_spin_moment_μB_per_formula_unit": 0.0, "largest_atomic_spin_moment_μB": 4.5}, "structure": {"cell": {"a": 3.842, "c": 6.312}, "sites": [["Mn", "1a", 0, 0, 0], ["Br", "2d", "1/3", "2/3", 0.2395]], "relaxed_in": "r²SCAN+D4", "starting_structure": "a calculated one from the Materials Project", "before_relaxation": {"space_group": "P-3m1", "cell": {"a": 3.871, "c": 6.483}, "sites": [["Mn", "1a", 0, 0, 0], ["Br", "2d", "1/3", "2/3", 0.2321]]}}, "notes_on_the_results": {"notes": ["Relaxed MnBr₂: space group P-3m1, 3 atoms in the primitive cell, 26.90 Å³ per atom, 4.42 g/cm³", "Neighbours: Mn has 6 Br at 2.68 Å [MnBr₆ octahedron]. Br has 3 Mn at 2.68 Å. The shortest Mn–Mn distance is 3.84 Å.", "The strongest bonds, judged by their lengths, form layers, and the shortest contact between those is Br–Br at 3.97 Å.", "DFT ends in this structure both from the starting structure and from a learned potential's guess.", "Formation energy: −1.245 eV per atom, from antiferromagnetic δ-Mn (space group Im-3m, not its usual form) and solid Br₂ (space group Cmce).", "Magnetism: antiferromagnetic, with no net moment. Spins are opposed in 2/3 of the Mn–Mn pairs at 3.84 Å. The moments within atomic spheres, whose radii are about 0.4 of each atom's shortest bond and so grow with it, are Mn ±4.50 μB.", "This is the lowest state found from six collinear starts. On the structure relaxed from parallel spins, rougher runs with fewer k-points give the states these energies in meV per Mn, by the share of Mn–Mn pairs that are opposed: this order (2/3 at 3.85 Å, all at 6.31 Å and 1/3 at 6.67 Å), −3.6; 2/3 at 3.85 Å, none at 6.31 Å and 1/3 at 6.67 Å, −3.5; 2/3 at 3.85 Å, none at 6.31 Å and 2/3 at 6.67 Å, −2.6; 2/3 at 3.85 Å, all at 6.31 Å and 2/3 at 6.67 Å, −2.2; parallel, 0. With each relaxed and with the full k-points, this state lies 3.9 meV per Mn below parallel spins. In the rougher runs, another order has nearly this one's energy, and a gap in r²SCAN+D4 that is about 0.4 eV narrower. The list leaves out further states, from −1.5 up.", "This order shifts atoms by up to 0.01 Å, which is averaged out in the structure above.", "Band gap (r²SCAN+D4): 3.08 eV, indirect. The least direct gap is 3.11 eV. That is in the zone of the magnetic cell, which is 4 times as large as the crystal's primitive cell and folds its bands."]}, "run_times": {"this_calculation": ["r²SCAN+D4 single point, 10 runs (spin-polarised): from 4 s (3 atoms, 144 k-points) to 7 s (12 atoms, 48 k-points, light settings) on 4 vCPUs, summing to 50 s.", "r²SCAN+D4 relaxation, 4 runs (3 atoms, spin-polarised): from 5 s (144 k-points, 2 steps) to 10 s (576 k-points, 3 steps) on 4 vCPUs, summing to 29 s.", "r²SCAN+D4 relaxation, 2 runs (spin-polarised): 8 s (6 atoms, 288 k-points, 6 steps) and 11 s (12 atoms, 144 k-points, 4 steps) on 16 vCPUs (AMD EPYC).", "r²SCAN+D4 single point with band energies, 3 runs (12 atoms, 144 k-points, spin-polarised): from 8 s (bands at 33 k-points) to 17 s (bands at 76 k-points) on 16 vCPUs, summing to 38 s.", "Together these used 20 vCPU-minutes."]}}